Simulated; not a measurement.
{"formula": "SrMoF5", "space_group": "C2/c", "property": "relaxed structure and formation energy", "method": {"name": "r²SCAN+U (U = 2.7 eV on Mo)", "program": "dft", "known_error": "On oxides and halides with a U in our tests, it missed measured formation enthalpies by 0.03 eV per atom and volumes by 1% on average. Its competing phases and elements may have used any of our builds. Put on one zero, their energies agreed within 0.13 meV per atom in nine of ten, but about one magnetic run in fifty ended in another state."}, "notes": ["DFT took every step of the relaxation. No distortion of lower symmetry was looked for, except any that an order of spins or orbitals brings, so the crystal may be unstable against one.", "The hull is built from a list of measured and predicted phases of these elements, in the same method. Most of those were relaxed by a learned potential and then loosely by DFT, which in a few left the potential's cell as it was.", "The energies of the metals with a U, and of O₂, F₂ and Cl₂, each have a shift that is fitted to measured formation enthalpies.", "In our tests on fluorides of Cr and Co, the method favoured the metal's higher valence by about 0.2 eV per metal atom, which bears on the energy above the hull.", "A label such as F1 counts that element's sites, in the structure's order.", "The formation energy is relative to fcc Sr (ferromagnetic in r²SCAN, unlike the real metal; the moments lower that metal by about 8 meV per Sr atom), Mo's fitted energy and F₂'s fitted energy.", "The gap in r²SCAN+U may be too narrow, but a U on Mo or W can also open a gap in a crystal that is really a metal.", "r²SCAN+U can choose the wrong magnetic order, or give one to a crystal that really has none."], "caution": "Some of these results are doubtful; see the notes after them.", "values": {"formation_energy_eV_per_atom": -3.369, "energy_above_hull_meV_per_atom": 51, "band_gap_eV": 4.32, "gap_is_direct": false, "least_direct_gap_eV": 4.35, "density_g_per_cm3": 4.27, "volume_Å3_per_atom": 15.48, "magnetic_order": "antiferromagnetic", "kind_of_order_is_decided_in_this_method": true, "net_moment_μB_per_formula_unit": 0.0, "dimensions_of_bonding": 3, "is_polar": false, "nearest_neighbours_Å": {"Mo–F": 2.03, "Sr–F": 2.46}, "neighbours": {"Sr": "7 F at 2.46 to 2.54 Å [2 more F at 3.27 Å]", "Mo": "6 F (2 at 2.03, 2 at 2.07 and 2 at 2.09 Å) [MoF₆ octahedron, angles 81 to 99°]", "F1": "2 Mo at 2.09 Å (123° apart) and 1 Sr at 2.51 Å", "F2": "1 Mo at 2.07 Å and 2 Sr at 2.53 and 2.54 Å", "F3": "1 Mo at 2.03 Å and 1 Sr at 2.46 Å"}, "shortest_distances_of_other_pairs_Å": {"Sr–Mo": 3.6, "Mo–Mo": 3.67}, "lowest_mixture_of_other_formulas": [{"formula": "MoF3", "space_group": "R-3c", "share_of_atoms": 0.571, "formation_energy_eV_per_atom": -2.795, "structure_is_from": "the Materials Project"}, {"formula": "SrF2", "space_group": "Fm-3m", "share_of_atoms": 0.429, "formation_energy_eV_per_atom": -4.254, "structure_is_from": "the Materials Project"}], "energy_above_that_mixture_meV_per_atom": 51, "lower_form_from_a_second_start": {"space_group": "C2/c", "cell": {"a": 6.731, "b": 7.223, "c": 9.736, "beta": 127}, "sites": [["Sr", "4e", 0, 0.2425, 0.25], ["Mo", "4c", 0.25, 0.25, 0], ["F", "4e", 0, 0.8723, 0.25], ["F", "8f", -0.0605, 0.3237, -0.0169], ["F", "8f", 0.2478, 0.0408, 0.1401]]}}, "structure": {"cell": {"a": 6.599, "b": 9.137, "c": 8.836, "beta": 125.57}, "sites": [["Sr", "4e", 0, 0.1348, 0.25], ["Mo", "4c", 0.25, 0.25, 0], ["F", "4e", 0, 0.86, 0.25], ["F", "8f", -0.0503, 0.3067, 0.0043], ["F", "8f", 0.235, 0.0666, 0.1233]], "relaxed_in": "r²SCAN+U (U = 2.7 eV on Mo)", "before_relaxation": {"source": "a calculated one from the Alexandria database", "space_group": "C2/c", "cell": {"a": 7.963, "b": 9.333, "c": 8.071, "beta": 117.12}, "sites": [["Sr", "4e", 0, 0.0852, 0.25], ["Mo", "4c", 0.25, 0.25, 0], ["F", "4e", 0, 0.7947, 0.25], ["F", "8f", 0.0872, 0.2937, 0.1324], ["F", "8f", 0.1957, 0.0376, 0.0524]]}}, "notes_on_the_results": {"notes": ["The lowest orders that were compared lie within 1 meV per magnetic atom of each other, so in this method the crystal would order only below about 10 K, if at all, unless other pairs of spins couple more strongly.", "The crystal's relaxation moved far from the starting structure.", "Through its 7 F, Sr shares edges with 2 Sr and 2 Mo, and corners with 4 Mo. Through its 6 F, Mo shares edges with 2 Sr, and corners with 4 Sr and 2 Mo (Mo–F–Mo 123°).", "Started from a learned potential's guess instead, DFT relaxes the crystal into another form, with space group C2/c and 13.50 Å³ per atom, which is 31 meV per atom lower, and which the energy above the hull doesn't count. That form is antiferromagnetic, with moments of up to 1.72 μB within atomic spheres.", "Neighbours in that form: Sr has 9 F at 2.45 to 2.86 Å. Mo has 6 F (2 at 2.04, 2 at 2.07 and 2 at 2.15 Å) [MoF₆ octahedron, angles 80 to 100°]. F1 has 2 Mo at 2.15 Å (131° apart) and 1 Sr at 2.67 Å. F2 has 1 Mo at 2.07 Å and 2 Sr at 2.45 and 2.46 Å. F3 has 1 Mo at 2.04 Å and 2 Sr at 2.55 and 2.86 Å. The shortest Sr–Mo distance is 3.70 Å, Mo–Mo 3.91 Å and Sr–Sr 3.91 Å.", "The other values and the later notes are of the crystal, and not of that form.", "Another structure of this formula, one built by analogy in space group C2/c too but with its atoms arranged differently, lies 26 meV per atom below the crystal. That structure has a formation energy of −3.395 eV per atom and 17.6 Å³ per atom, and is listed with 14 atoms in its primitive cell. On its own mesh of k-points, that structure's gap is 4.1 eV in r²SCAN+U (a full calculation may find another magnetic order, and a gap that differs by about 1 eV).", "Occupations of the d shells' natural orbitals, out of 1 for each spin, with U = 2.7 eV on Mo: Mo, majority 0.99 × 2, 0.98, 0.25, 0.21 and minority 0.22, 0.19, 0.10 × 2, 0.08.", "The band gap is indirect, from the zone-boundary point k = (0.5, 0.5, 0) to the zone-boundary point k = (0, 1, 0). The least direct gap lies at the zone-boundary point k = (0.5, 0.5, −0.5). Here k is in the reciprocal axes of the conventional cell."]}, "run_times": {"relaxation_and_ground_state": ["The learned potential PET-MAD, first guess at the structure, which DFT may not use (14 atoms): 14 s on 4 vCPUs (Intel Xeon).", "r²SCAN+U single point, 19 runs: from 7 s (14 atoms, 30 k-points, light settings) to 62 s (28 atoms, 15 k-points, spin-polarised, light settings) on 4 vCPUs, summing to 6.3 min.", "r²SCAN+U single point, 17 runs (spin-polarised): from 7 s (28 atoms, 16 k-points, light settings) to 23 s (28 atoms, 108 k-points) on 16 vCPUs (AMD EPYC), summing to 3.8 min.", "r²SCAN+U relaxation, 4 runs (14 atoms, spin-polarised): from 6 s (30 k-points, 2 steps) to 14 s (30 k-points, 11 steps) on 16 vCPUs (AMD EPYC), summing to 41 s.", "r²SCAN+U single point with band energies, 2 runs (14 atoms, 192 k-points, spin-polarised): 23 s (bands at 66 k-points) and 31 s (bands at 175 k-points) on 16 vCPUs (AMD EPYC).", "Together these used 1.9 vCPU-hours."]}}